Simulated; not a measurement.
{"formula": "ScCoPdGa", "space_group": "F-43m", "property": "optical response and colour of a metal", "method": {"name": "r²SCAN", "program": "dft", "known_error": "In our tests on 21 metals, its reflectance near 633 nm missed the measured one by 4 percentage points in the median, but by 19 to 28 in copper, TiN and AuAl₂, and in an earlier test by 38 in VN."}, "notes": ["The spectrum is that of independent particles, without local fields or spin–orbit coupling. The free electrons' damping isn't calculated, but taken as 0.1 eV. The transitions between bands are smeared by 0.1 eV, and their lifetimes, which would smooth peaks and dips, are left out.", "A reflectance is a flat surface's at normal incidence, and the colour is that of its mirror reflection in daylight. They and ε are means over polarisations. The film is free-standing and has that mean ε, and the sunlight is AM1.5G. The sphere is far smaller than the wavelength, and a value for a range is a mean over photon energy. The dip is the lowest clear local minimum from 390 to 750 nm, and its place is only rough.", "These are the figures of the magnetic order that is given, and can change much with that order. The plasma energy and colour can be far off if the moments are false. Its magnetic order, with its orbitals, has less symmetry than the structure, and so adds to any difference between polarisations. Domains, or warmth, would average that part out.", "The lowest plasmon is taken as the first energy at which ε₁ rises through zero with an ε₂ under 2, or under 5 if that zero is sharp. The strongest peak of energy loss can lie far higher. Over 8 eV ε₁ often grazes zero, so the plasmon can be many eV wide, and another zero could have counted. Its energy hasn't been tested against measurement.", "The remaining notes are on the crystal's structure and ground state.", "r²SCAN puts the magnetic metals Cr, Fe and Co too low in energy beside many of their compounds, so one that has been made can seem unstable, most of all where that element is among its competing phases.", "r²SCAN can give a metal moments that are too large, or that the real one lacks, and can choose the wrong order."], "values": {"unscreened_plasma_energy_of_free_electrons_eV": 4.08, "polarisation_of_plasmon_and_onset": "in the direction in which the crystal conducts best", "lowest_plasmon_eV": 14.26, "interband_onset_eV": null, "reflectance_percent": {"450 nm": 40, "550 nm": 52, "633 nm": 49, "650 nm": 51}, "permittivity_at_633_nm": {"ε1": -0.15, "ε2": 14}, "dip_in_reflectance": {"wavelength_nm": 600, "reflectance_percent": 47}, "interband_ε2": {"0.5 eV": 16, "0.75 eV": 12, "1 eV": 38, "1.25 eV": 38, "1.5 eV": 26, "2 eV": 14, "3 eV": 9.5, "5 eV": 10}, "plasmonic_quality_−ε1/ε2_at_633_nm": 0.01, "colour_CIELAB": {"L*": 76, "a*": -7, "b*": 9, "C*": 12}, "sunlight_absorbed_by_an_opaque_piece_percent": 45, "daylight_through_a_10_nm_film_percent": 28, "width_of_hyperbolic_range_eV": null, "absorption_of_a_small_sphere_in_water_um2_per_um3": {"400 to 700 nm": 19, "700 to 1350 nm": 5.1}, "mean_interband_ε2_from_800_to_2500_nm": 27}, "structure": {"cell": {"a": 6.195}, "sites": [["Sc", "4a", 0, 0, 0], ["Co", "4c", 0.25, 0.25, 0.25], ["Pd", "4d", 0.75, 0.75, 0.75], ["Ga", "4b", 0.5, 0.5, 0.5]], "relaxed_in": "r²SCAN", "starting_structure": "a calculated one from the Open Quantum Materials Database"}, "ground_state": {"method": "r²SCAN", "program": "dft", "energy_above_hull_meV_per_atom": 44, "magnetic_order": "antiferromagnetic"}, "notes_on_the_results": {"notes": ["The free electrons' plasma energy is 4.08 eV (4.2 along a, 4.2 along b and 3.7 along c). The plasmon is given for light polarised in the direction in which the crystal conducts best. That polarisation's ε₁ first rises through zero at 0.72 eV, but with an ε₂ of 17 that is too damped to count as a plasmon. The lowest zero that is sharp, or has little loss, is the plasmon at 14.26 eV.", "Up to 8 eV, the mean ε₂ of the transitions between bands has local peaks of 37 at 1.2 eV and 13 at 4.2 eV. For light polarised in the direction in which the crystal conducts best, the ε₂ of the transitions between bands is already over 1 at 0.3 eV, the lowest energy that is looked at, so no onset is given. A clear window, in which it stays under 1 just above the plasmon, is looked for only where the plasmon lies under 5 eV.", "At 633 nm, by axis, ε is −2.1 + 14i along a, −2.1 + 14i along b and 3.8 + 14i along c. Depending on the polarisation, the reflectance runs from 44 to 51%, a contrast of 7 points.", "Between 0.5 and 5 eV, a small sphere of it in water absorbs with its most prominent peak at 3.36 eV, where its cross-section for each volume is 27 μm² per μm³ and ε is 1.6 + 8.3i for the polarisation that absorbs most. By 5 eV that cross-section has risen further, to 50. The sphere's plasmon needs ε₁ near −3.5 and a small ε₂.", "From 1.83 eV to 2.06 eV, ε₁ is negative for one polarisation and positive for another, and that is the widest of several such stretches. But to count as hyperbolic it has to be larger in size than ε₂ in both, and no such range is 0.05 eV wide. Within that stretch it comes nearest at 1.92 eV, where ε is −2.9 + 14i along a and 2.7 + 14i along c.", "The order of its spins splits polarisations that the structure makes alike, so its contrast between polarisations and any hyperbolic range may owe something to that order, and aren't given as values."]}, "run_times": {"this_property": ["r²SCAN single point with independent-particle optics (8 atoms, 720 k-points, 180-point k-mesh for the optics, 128 bands, k·p interpolation between the k-points, spin-polarised): 2.3 min on 4 vCPUs (AMD EPYC)."]}}